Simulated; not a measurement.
{"formula": "DyVO4", "space_group": "I4_1/amd", "property": "the elastic constants, and the bulk, shear and Young's moduli", "method": {"name": "small strains, starting from the crystal as relaxed in revPBE", "program": "our DFT code", "run_in": "revPBE", "as_run": ["Our DFT code strained the relaxed crystal, in revPBE."], "in_general": "The cell is strained slightly along each independent direction, its atoms are relaxed, and the elastic constants are read from the stresses, in the ground state's own method and magnetic order. The moduli are Hill's means for a dense polycrystal at 0 K. They say how a perfect crystal gives at first, and nothing of when it yields or breaks. Our DFT code, VASP or ABINIT gives the forces and stresses, and our own scripts fit the constants to them. Outside our DFT code they also relax the atoms, and they correct VASP's stress for its cutoff.", "caveats": ["Our PAW files hold the 4f electrons of Dy in the core, as those of a trivalent ion, so its 4f moments and levels are left out unless a method treats that shell by name."]}, "notes": ["Our DFT code strained the relaxed crystal, in revPBE."], "caution": "Some of these results are doubtful; see the notes after them.", "structure": {"origin_choice": 2, "cell": {"a": 7.252, "c": 6.342}, "sites": [["Dy", "4a", 0, 0.75, 0.125], ["V", "4b", 0, 0.25, 0.375], ["O", "16h", 0, 0.0668, 0.2014]], "relaxed_in": "revPBE", "starting_structure": "a measured one from the Crystallography Open Database"}, "values": {"bulk_modulus_in_GPa": 119, "shear_modulus_in_GPa": 48, "Young's_modulus_in_GPa": 126}, "notes_on_the_results": {"notes": ["Elastic constants in GPa (atoms relaxed under strains of about 1%, x along a and y in the plane of a and b): C₁₁ = 209, C₁₂ = 39.6, C₁₃ = 78.2, C₃₃ = 283, C₄₄ = 43.4, C₆₆ = 18.9.", "A polycrystal, by Hill's mean: bulk modulus 119 GPa, shear modulus 47.7 GPa, Young's modulus 126 GPa, Poisson's ratio 0.32. The crystal is so anisotropic that the mean is only a rough guide, since Reuss's and Voigt's bounds put the shear modulus between 40.6 and 54.8 GPa."]}, "run_times": {"this_calculation": ["Our DFT code, revPBE relaxation in a fixed cell for the elastic constants, 2 runs (12 atoms, 5×5×5 k-mesh): 9 s (7 steps) and 19 s (6 steps) on 16 vCPUs.", "Our DFT code, revPBE relaxation in a fixed cell for the elastic constants, 2 runs (12 atoms, 5×5×5 k-mesh, 4 steps): 20 s each on 4 vCPUs (Intel Xeon).", "Together these used 10 vCPU-minutes."]}}